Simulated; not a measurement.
{"formula": "HoRh2Ge2", "space_group": "I4/mmm", "property": "surface energy and work function", "of": {"face": "(0 0 1)", "termination": "half a plane of Ho, with Ge at 1.25 Å beneath it as cut"}, "method": {"name": "r²SCAN on a slab", "program": "our DFT code", "known_error": "In our r²SCAN tests, work functions were 0.2 eV too low on average and up to 0.7 (37 faces of 16 crystals), and five elements' mean surface energies within 21% of measurement; compounds' are untested."}, "notes": ["The surface stress is rough: in our test on one face of a metal, it went from 0.8 to 1.9 N/m with the mesh and the thickness.", "The cut leaves half of one plane on each side, and a face that ends in a whole plane can have very different values.", "The cut breaks 23.8 Ho–Ge (3.15 Å), 23.8 Ho–Rh (3.28 Å) and 6.0 Ge–Ge (2.49 Å) bonds per nm², for the two new faces together.", "The slab is bare and stoichiometric. A learned potential (PET-OMat) chose its cut and starting positions, from which r²SCAN relaxed it. A reconstruction may have been missed, and no other thickness was tried.", "The remaining notes are on the crystal's structure and ground state.", "Ho is calculated as trivalent, with its 4f electrons held in the core, so their moment and levels are left out. Its PAW file is pslibrary's, regenerated with an added f projector that was set by agreement with VASP."], "values": {"surface_energy_J_per_m2": 1.33, "work_function_eV": 2.77, "tensile_surface_stress_averaged_over_directions_N_per_m": 0.4, "outer_atoms_move_out_from_slab_middle_A": {"Ho": -0.6}}, "structure": {"cell": {"a": 4.097, "c": 10.261}, "sites": [["Ho", "2a", 0, 0, 0], ["Rh", "4d", 0, 0.5, 0.25], ["Ge", "4e", 0, 0, 0.3786]], "relaxed_in": "r²SCAN", "starting_structure": "a calculated one from the Materials Project", "slab": {"atoms": 30, "thickness_A": 15.4, "surface_cell": {"a": 5.79, "b": 5.79, "gamma": 90.0}}}, "ground_state": {"method": "r²SCAN", "program": "our DFT code", "energy_above_hull_meV_per_atom": 0, "magnetic_order_without_4f_moments": "none"}, "notes_on_the_results": {"notes": ["Another cut of this face gives 1.27 J/m², as the mean of its two sides."]}, "run_times": {"this_property": ["The learned potential PET-OMat, first guess at the structure, which DFT may not use (5 atoms): 7 s on 4 vCPUs (Intel Xeon).", "The learned potential PET-OMat, screening and relaxations of candidate slabs, 3 runs (at most 112 atoms): from 28 s (1 face) to 3.5 min (13 faces) on 16 vCPUs, summing to 4.6 min.", "Our DFT code, r²SCAN relaxation in a fixed cell, 2 runs (cell with vacuum, 5 steps): 24 s (15 atoms, 81 k-points) and 4.1 min (30 atoms, 49 k-points) on 4 vCPUs (Intel Xeon).", "Our DFT code, r²SCAN relaxation in a fixed cell, 3 runs (cell with vacuum): from 51 s (20 atoms, 81 k-points, 6 steps) to 93 s (40 atoms, 36 k-points, 6 steps) on 16 vCPUs (AMD EPYC), summing to 3.3 min.", "Our DFT code, r²SCAN single point, 5 runs: from 40 s (15 atoms, 196 k-points, cell with vacuum) to 2.8 min (10 atoms, 1,300 k-points) on 4 vCPUs, summing to 6.6 min.", "Our DFT code, r²SCAN single point, 5 runs: from 27 s (10 atoms, 1,260 k-points) to 2.1 min (30 atoms, 100 k-points, cell with vacuum) on 16 vCPUs (AMD EPYC), summing to 6.5 min.", "Together these used 4.6 vCPU-hours.", "These runs were for 5 cuts of its faces together."]}}